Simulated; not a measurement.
{"formula": "TlAg2TcCl8", "space_group": "P-1", "property": "magnetic ground state among collinear orders", "method": {"name": "r²SCAN+rVV10", "program": "dft", "known_error": "On insulators without a U in our tests, it told rightly whether a magnet has a net moment or is an antiferromagnet in 124 of 135, missed measured ordered moments by 0.4 μB on average, and gave an order to 9 of 22 that really have none. Its competing phases and elements may have used any of our builds. Put on one zero, their energies agreed within 0.13 meV per atom in nine of ten, but about one magnetic run in fifty ended in another state."}, "notes": ["The moments are spins alone, and a site's is that within a sphere whose radius is about 0.4 of its atom's shortest bond. That holds only a third to three quarters of a 4d or 5d ion's spin.", "A label such as Cl3 counts that element's sites, in the structure's order.", "The values with spin–orbit coupling rest on a further run, with no atom moved and the spins started along c. All the others leave it out.", "Without a U, the gap in r²SCAN+rVV10 of a compound with moments on an open d shell can be several times too narrow."], "caution": "Some of these results are doubtful; see the notes after them.", "values": {"magnetic_order": "antiferromagnetic", "kind_of_order_is_decided_in_this_method": true, "net_moment_μB_per_formula_unit": 0.0, "site_moments_μB": {"Tl": [0.17, -0.17], "Tc": [1.87, -1.87], "Cl3": [0.05, -0.05], "Cl4": [0.13, -0.13]}, "with_spin_orbit": {"sizes_of_spin_moments_μB": {"Tl": 0.16, "Tc": 1.85}}, "without_it_on_the_same_k_points": {"sizes_of_spin_moments_μB": {"Tl": 0.16, "Tc": 1.85}}, "list_of_orders": [{"order": "the ground state's order (spins opposed in all of the Tc–Tc pairs at 6.11 Å, all at 6.45 Å and all at 8.08 Å)", "energy_meV_per_magnetic_atom": -4.4}, {"order": "parallel spins", "energy_meV_per_magnetic_atom": 0}, {"order": "spins opposed in none of the Tc–Tc pairs at 6.11 Å, all at 6.45 Å and none at 8.08 Å", "energy_meV_per_magnetic_atom": 0.4}, {"order": "spins opposed in all of the Tc–Tc pairs at 6.11 Å, none at 6.45 Å and all at 8.08 Å", "energy_meV_per_magnetic_atom": 6.2}]}, "structure": {"cell": {"a": 6.454, "b": 6.109, "c": 8.106, "alpha": 67.64, "beta": 88.03, "gamma": 78.59}, "sites": [["Tl", "1a", 0, 0, 0], ["Ag", "2i", 0.4747, 0.2418, 0.2171], ["Tc", "1b", 0, 0, 0.5], ["Cl", "2i", 0.0485, 0.2893, 0.2149], ["Cl", "2i", 0.1331, 0.2176, 0.642], ["Cl", "2i", 0.3442, 0.7845, 0.4977], ["Cl", "2i", 0.4026, 0.734, 0.0868]], "relaxed_in": "r²SCAN+rVV10", "starting_structure": "a calculated one from the Alexandria database"}, "ground_state": {"method": "r²SCAN+rVV10", "program": "dft", "energy_above_hull_meV_per_atom": 60}, "notes_on_the_results": {"notes": ["By their coarse meshes of k-points, the list's energies can be several meV off.", "The crystal's relaxation moved far from the starting structure.", "Spins are opposed in all of the Tc–Tc pairs at 6.11 Å and in all at 6.45 Å. The spins form alternating (110) layers, 4.7 Å apart. With its spins parallel, the net moment is 2.00 μB per formula unit, which counts the spin outside the spheres too.", "This is the lowest state found from 18 collinear starts. The list's distances and energies, per Tc, are from rougher runs with fewer k-points, on the structure relaxed from parallel spins. With the full k-points, and relaxed only where that promised a gain, this state lies 4.3 meV per Tc below parallel spins. Relaxing this order promised next to no gain, so its structure is the one to which the parallel start relaxed. The list leaves out further states, from +41 up."]}}